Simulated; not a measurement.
{"material": "amorphous As₈Se₉₂", "family": "infrared chalcogenide glasses", "design": {"base": "Se", "second": "As", "second_percent": 8, "third": null, "third_percent": 0, "fourth": null, "fourth_percent": 0}, "nominal_atomic_percent": {"As": 8.0, "Se": 92.0}, "method": "One cell of this glass, which learned potentials quenched from the melt and DFT then relaxed. One cell's values scatter about the glass's. The melts were cooled under a load, which was chosen to bring six trial glasses near their measured densities. So fast a quench leaves more disorder than a real glass has, and the composition may really crystallise or unmix. VASP then calculated the cells in r²SCAN+rVV10 at one k-point, without spin. A learned potential proposes how the ions follow a strain or a field, and directions in which it slides are pinned. That can leave one cell's modulus a fifth too high. The moduli are Voigt's averages, an upper bound. Neighbours are counted within 0.4 Å of the sum of their covalent radii but not across four-membered rings, and their means are over the atoms. The mean bond length averages each kind of bond's median. The formation energy is from the elements' crystals and molecules, with no correction. The electrons' responses are plain r²SCAN's. The spectrum is of independent electrons on a finer mesh, with the empty bands raised by HSE06's shift. Tauc's line is fitted where α is 100,000 to 400,000 per cm. The index is at 1550 nm, from that spectrum alone. The index leaves out the defects' absorption, below the Tauc gap or under 0.25 eV in r²SCAN. A nearly gapless cell's index can be a fifth from the others'.", "check_against_measurements": {"summary": "Against measurements on chalcogenide films and glasses, this method's mean error, and its root-mean-square error in a change, were: density 3% low and 4% (32 cases, and 1 with no value); Young's modulus 14% low and 20% (32 cases); index 7% high and 11% (18 cases); dielectric constant κ 4% high and 24% (8 cases, and 2 with no value); Tauc gap 22% low and 29% (27 cases). Over amorphous materials of all sorts, they were 1% high and 2% for 50 bond lengths, and 1% high and 13% for 53 coordination numbers. Between like materials the Tauc gap did no better than predicting no change. There were too few cases to judge dielectric constant κ. No formation energy or thermal conductivity was compared.", "properties": {"density": {"bar": "met", "least_change_taken_as_resolved": "10%"}, "Young's modulus": {"bar": "missed, with an error in a change of 20%, against a bar of 13% and 44% for predicting no change", "least_change_taken_as_resolved": "22%"}, "refractive index": {"bar": "missed, with an error in a change of 11%, against a bar of 3.5% and 22% for predicting no change", "least_change_taken_as_resolved": "13%"}, "mean bond length": {"bar": "missed, with an error in a change of 2.7% among films, against a bar of 2% and 22% for predicting no change", "least_change_taken_as_resolved": "4%"}, "mean coordination number": {"bar": "missed, with an error in a change of 13% (15% among films), against a bar of 10% and 69% for predicting no change", "least_change_taken_as_resolved": "17%"}}, "failed": {"Tauc gap, between like materials": "an error in a change of 29%, against a bar of 9% and 24% for predicting no change"}}, "atoms_in_the_cell": {"As": 8, "Se": 92}, "density_g_per_cm3": 4.185, "youngs_modulus_gpa": 12.28, "mean_coordination": 2.08, "mean_bond_length_angstrom": 2.369, "formation_energy_ev_per_atom": 0.062, "static_dielectric_constant": 7.959, "refractive_index": 2.62, "tauc_gap_ev": 1.542, "bulk_modulus_gpa": 10.424, "shear_modulus_gpa": 4.71, "electronic_dielectric_constant": 6.778, "hse06_gap_between_levels_at_gamma_ev": 1.628, "failures": [], "structure_from_the_learned_potential": {"cubic_cell_side_angstrom": 14.588, "positions_angstrom": {"As": [[0.416, 14.511, 8.512], [12.028, 8.032, 5.836], [11.538, 9.987, 13.052], [3.36, 2.851, 1.926], [0.737, 3.703, 13.353], [10.567, 7.831, 8.986], [2.181, 0.459, 13.889], [5.737, 9.303, 8.728]], "Se": [[11.38, 0.045, 10.096], [0.605, 0.929, 3.363], [11.261, 10.322, 5.691], [5.721, 8.758, 2.545], [8.901, 0.781, 3.534], [12.993, 3.07, 13.577], [2.556, 1.871, 10.446], [6.742, 11.976, 14.122], [4.668, 8.868, 12.711], [3.581, 10.496, 13.967], [9.373, 6.495, 4.045], [0.387, 6.304, 6.35], [1.15, 8.673, 9.369], [6.883, 3.974, 14.086], [2.802, 1.586, 3.92], [9.315, 7.945, 11.008], [14.36, 8.4, 5.471], [13.439, 0.934, 14.464], [2.558, 11.759, 12.256], [7.376, 2.658, 9.182], [7.737, 0.906, 10.7], [6.361, 6.937, 1.225], [13.752, 1.89, 4.931], [13.375, 13.722, 6.932], [2.829, 7.335, 12.31], [6.93, 1.477, 7.143], [3.612, 13.87, 12.321], [0.546, 5.226, 0.639], [11.096, 1.685, 2.227], [8.178, 11.463, 3.256], [3.935, 4.086, 13.227], [4.801, 5.627, 9.534], [14.326, 4.116, 9.878], [5.222, 9.447, 6.383], [13.947, 11.796, 10.434], [10.615, 5.444, 9.21], [11.841, 12.381, 13.111], [12.924, 11.416, 4.389], [10.34, 14.061, 4.858], [11.559, 7.249, 3.603], [2.272, 0.484, 7.038], [9.925, 1.299, 11.462], [9.874, 2.049, 0.332], [9.605, 10.188, 11.609], [0.136, 14.508, 12.776], [6.613, 14.443, 4.453], [0.044, 12.012, 5.831], [10.265, 13.229, 0.032], [0.631, 5.089, 4.377], [1.317, 12.424, 9.262], [4.495, 2.609, 11.512], [7.921, 10.206, 8.244], [7.774, 9.245, 3.682], [6.559, 6.042, 7.931], [5.479, 6.229, 5.906], [9.555, 3.593, 6.337], [3.693, 5.09, 2.765], [1.224, 8.902, 11.721], [5.341, 13.14, 8.151], [0.123, 8.942, 1.99], [8.956, 8.387, 7.201], [4.912, 2.545, 6.565], [9.634, 14.181, 7.049], [0.039, 12.591, 1.392], [9.896, 7.551, 0.198], [10.612, 9.728, 0.661], [2.734, 6.076, 0.804], [7.656, 7.877, 14.105], [4.934, 11.382, 9.661], [2.213, 13.378, 1.15], [7.604, 4.58, 11.865], [14.556, 10.514, 0.268], [5.231, 0.536, 0.314], [0.149, 5.442, 11.763], [11.131, 1.183, 8.081], [7.213, 12.393, 5.261], [5.693, 2.213, 1.924], [6.0, 13.145, 1.425], [5.74, 4.03, 4.959], [2.395, 8.818, 2.562], [9.568, 4.167, 4.072], [1.816, 3.571, 8.964], [13.411, 8.412, 9.195], [13.18, 3.997, 4.012], [2.849, 9.387, 6.212], [8.349, 13.431, 13.287], [3.535, 13.152, 6.627], [2.668, 10.534, 4.186], [6.212, 6.35, 11.227], [11.509, 4.667, 7.177], [12.722, 10.688, 8.821], [8.973, 4.25, 0.596]]}}, "structure_relaxed_by_dft": {"cubic_cell_side_angstrom": 14.613, "positions_angstrom": {"As": [[0.174, 14.514, 8.431], [11.933, 8.143, 5.921], [11.375, 10.156, 13.269], [2.958, 2.799, 1.829], [0.746, 3.817, 12.944], [10.265, 8.08, 9.272], [2.201, 0.33, 13.765], [5.713, 9.527, 8.704]], "Se": [[11.403, 14.613, 10.336], [0.291, 0.836, 3.404], [11.376, 10.47, 5.571], [5.776, 9.113, 2.48], [9.548, 0.862, 3.441], [13.09, 3.06, 13.002], [3.228, 1.497, 9.609], [6.996, 12.193, 14.572], [5.005, 8.932, 12.29], [3.922, 10.27, 13.839], [9.156, 6.5, 4.542], [0.143, 6.382, 6.889], [1.098, 8.711, 9.42], [7.067, 3.881, 14.079], [2.451, 1.642, 3.885], [8.757, 8.643, 11.068], [14.305, 8.324, 5.603], [13.49, 1.023, 14.112], [2.594, 11.55, 12.371], [6.654, 1.608, 9.915], [7.901, 0.192, 11.191], [6.283, 7.179, 1.277], [13.561, 1.86, 5.047], [13.299, 13.552, 6.836], [3.277, 7.266, 11.89], [7.025, 1.468, 6.344], [3.681, 13.634, 12.349], [0.541, 5.66, 14.502], [11.395, 2.125, 2.419], [8.37, 11.635, 3.531], [4.219, 3.991, 12.463], [5.653, 5.14, 9.369], [0.283, 3.763, 9.348], [5.146, 9.562, 6.375], [13.759, 11.915, 10.51], [9.879, 5.694, 9.29], [11.823, 12.534, 13.478], [13.07, 11.347, 4.179], [10.504, 13.911, 4.885], [11.297, 7.215, 3.792], [2.048, 0.433, 6.98], [9.975, 1.302, 11.633], [10.169, 2.507, 0.519], [9.601, 10.754, 11.73], [0.197, 14.434, 12.565], [6.498, 0.064, 4.445], [0.115, 12.011, 5.701], [10.615, 13.233, 0.744], [0.852, 4.927, 5.225], [1.151, 12.544, 9.446], [4.723, 1.991, 11.587], [7.787, 10.636, 8.128], [7.778, 9.445, 3.796], [7.019, 5.696, 7.452], [5.35, 6.251, 5.967], [9.957, 3.358, 6.579], [3.105, 5.116, 2.5], [1.417, 8.629, 11.778], [5.13, 13.209, 7.971], [0.221, 8.82, 1.912], [8.978, 8.842, 7.278], [4.936, 2.523, 6.552], [9.674, 14.298, 7.033], [14.612, 12.508, 1.184], [9.858, 7.619, 0.426], [10.387, 9.875, 0.828], [2.828, 6.019, 0.32], [7.699, 7.834, 14.127], [4.729, 11.57, 9.596], [2.122, 13.427, 1.13], [8.199, 4.523, 12.062], [0.123, 10.364, 0.165], [5.163, 0.488, 0.435], [0.326, 5.315, 11.092], [11.282, 1.057, 8.233], [6.94, 12.529, 5.285], [5.341, 2.305, 1.914], [5.63, 13.089, 1.658], [4.964, 4.116, 4.853], [2.495, 8.761, 2.514], [9.101, 4.22, 4.441], [2.569, 3.559, 8.811], [13.382, 8.449, 9.446], [13.461, 4.097, 4.307], [2.775, 9.263, 6.191], [8.589, 13.866, 14.349], [3.29, 13.109, 6.507], [2.588, 10.441, 4.181], [6.83, 6.177, 11.102], [11.325, 4.957, 7.506], [12.73, 10.675, 8.832], [8.74, 4.405, 1.011]]}}, "run_times": ["melt and quench on a learned NEP in LAMMPS, and an anneal on PET-MAD-S 1.6, 6 runs (100 atoms): 980 to 1,199 s each on 4 vCPUs (AMD EPYC, Intel Xeon).", "r²SCAN+rVV10 relaxation in VASP, 6 runs (100 atoms): 389 to 2,600 s each on 16 vCPUs (AMD EPYC, Intel Xeon).", "r²SCAN response to a field in VASP, 4 runs (100 atoms): 1,420 to 2,636 s each on 16 vCPUs (AMD EPYC, Intel Xeon).", "r²SCAN+rVV10 force constants in VASP, 4 runs (100 atoms): 351 to 512 s each on 16 vCPUs (AMD EPYC).", "r²SCAN+rVV10 elastic constants in VASP, 6 runs (100 atoms): 729 to 1,267 s each on 16 vCPUs (AMD EPYC).", "HSE06 levels in VASP, 4 runs (100 atoms): 146 to 219 s each on 16 vCPUs (AMD EPYC).", "r²SCAN optical spectrum in VASP, 4 runs (100 atoms): 452 to 950 s each on 16 vCPUs (AMD EPYC, Intel Xeon)."]}